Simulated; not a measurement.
{"formula": "Mg2Co3Ge", "space_group": "R-3m", "property": "altermagnetism and spin splitting", "method": {"name": "r²SCAN", "program": "dft", "known_error": "Its classing of a given order agreed with a second analysis for all 137 antiferromagnets in our tests, so it is as sure as the calculated order and structure."}, "notes": ["The remaining notes are on the crystal's structure and ground state.", "r²SCAN puts the magnetic metals Cr, Fe and Co too low in energy beside many of their compounds, so one that has been made can seem unstable, most of all where that element is among its competing phases.", "r²SCAN can give a metal moments that are too large, or that the real one lacks, and can choose the wrong order."], "caution": "The crystal's structure or ground state is in some doubt; see the notes after the results.", "values": {"is_altermagnet": false, "largest_spin_moment_within_a_sphere_μB": 1.64}, "structure": {"cell": {"a": 4.915, "c": 11.879}, "sites": [["Mg", "6c", 0, 0, 0.3788], ["Co", "9d", 0.5, 0, 0.5], ["Ge", "3a", 0, 0, 0]], "relaxed_in": "r²SCAN", "starting_structure": "a calculated one from the Alexandria database"}, "ground_state": {"method": "r²SCAN", "program": "dft", "energy_above_hull_meV_per_atom": 53, "magnetic_order": "antiferromagnetic", "kind_of_order_is_decided_in_this_method": false}, "notes_on_the_results": {"notes": ["In the calculated order, spins are parallel out to 2.46 Å, and opposed in all of the Co–Co pairs at 4.21 Å and in none at 4.26 Å. The real crystal's pattern can be another.", "It isn't an altermagnet, since a translation takes one spin's atoms to the other's, which makes the two spins' bands the same at every k-point. None of the orders that were searched is one.", "The remaining notes are on the crystal's structure and ground state.", "The magnetic order is undecided, since the lowest states are too close to rank with confidence."]}}